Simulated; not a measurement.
{"formula": "Hf2ZrNi2Pd2As4", "space_group": "Pm", "property": "Bader charges", "method": {"name": "r²SCAN, with Bader's analysis of the density", "program": "our DFT code", "known_error": "In our tests on over 100 crystals, our DFT code's and VASP's mean charges of an element differed by 0.01 e in the median, and by about 0.3 e at most, in perchlorates, where our DFT code's match a calculation with all the electrons."}, "notes": ["Sites are numbered by element in the order of the structure's list, and are given only where an element's atoms differ by 0.05 e or more.", "A Bader charge is not an oxidation state: in a salt it's usually smaller, and in an alloy it also counts how the atoms share the space.", "Our own script averages the atoms' charges, and gives any maximum of the density on a bond between two like atoms of a non-metal or metalloid to those atoms.", "Electrons between the atoms, as in an electride, count as an atom's unless the density has a maximum there.", "The values leave out spin–orbit coupling."], "structure": {"cell": {"a": 6.561, "b": 3.854, "c": 7.388, "beta": 90.92}, "sites": [["Hf", "1a", 0, 0, 0], ["Hf", "1b", 0.4429, 0.5, 0.517], ["Zr", "1a", 0.5122, 0, 0.1304], ["Ni", "1a", 0.5965, 0, 0.7659], ["Ni", "1b", 0.3562, 0.5, 0.877], ["Pd", "1a", 0.1208, 0, 0.3902], ["Pd", "1b", 0.8213, 0.5, 0.2607], ["As", "1a", 0.2236, 0, 0.7145], ["As", "1a", 0.7257, 0, 0.467], ["As", "1b", 0.2253, 0.5, 0.1817], ["As", "1b", 0.7257, 0.5, 0.9139]], "relaxed_in": "r²SCAN", "starting_structure": "a calculated one from the Open Quantum Materials Database"}, "values": {"mean_charges_e": {"Hf": 1.73, "Zr": 1.63, "Ni": -0.21, "Pd": -0.49, "As": -0.92}, "charges_of_unlike_sites_e": {"Hf1": 1.69, "Hf2": 1.76, "Pd1": -0.42, "Pd2": -0.56, "As1": -0.77, "As2": -0.83, "As3": -1.14, "As4": -0.93}, "mean_basin_volumes_Å3": {"Hf": 13.8, "Zr": 13.5, "Ni": 12.7, "Pd": 18.4, "As": 20.9}}, "ground_state": {"method": "r²SCAN", "program": "our DFT code", "energy_above_hull_meV_per_atom": 10, "magnetic_order": "none"}, "run_times": {"this_property": ["Our DFT code, r²SCAN single point with Bader charges (11 atoms, 480 k-points): 37 s on 16 vCPUs (AMD EPYC)."]}}